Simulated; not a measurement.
{"title": "AsCl₃(g) → AsCl₂* + Cl*, at the two atoms of one dimer (bare Si and bare Si) on otherwise H-covered Si(001)-2×1", "sort": "dissociative adsorption", "process": "epitaxy on Si from the vapour, or its doping, pretreatment or contamination", "equation": "AsCl₃(g) → AsCl₂* + Cl*", "surface": "H-covered Si(001)-2×1: rows of dimers, eight to a cell. Each dangling bond bears H, except at the reacting site. The site is the two atoms of one dimer (Si and Si), which are bare. What it costs to uncover a site isn't counted. In the equation, * marks a group on the surface.", "molecules": ["arsenic trichloride"], "series": [{"series": "dissociative adsorption, as the reaction changes (crystal: Si; face: (001)-2×1; cover of the other sites: H; at the two atoms of one dimer (bare Si and bare Si))", "what_changes": "the reaction", "here": "AsCl₃(g) → AsCl₂* + Cl*"}, {"series": "dissociative adsorption, as the crystal changes (reaction: AsCl₃(g) → AsCl₂* + Cl*; face: (001)-2×1; cover of the other sites: H; site: the two atoms of one dimer)", "what_changes": "the crystal", "here": "Si, at the two atoms of one dimer (bare Si and bare Si)"}, {"series": "dissociative adsorption, as the face changes (reaction: AsCl₃(g) → AsCl₂* + Cl*; crystal: Si; cover of the other sites: H)", "what_changes": "the face", "here": "(001)-2×1, at the two atoms of one dimer (bare Si and bare Si)"}, {"series": "dissociative adsorption, as the cover of the other sites changes (reaction: AsCl₃(g) → AsCl₂* + Cl*; crystal: Si; face: (001)-2×1; at the two atoms of one dimer (bare Si and bare Si))", "what_changes": "the cover of the other sites", "here": "H"}, {"series": "dissociative adsorption, as the site changes (reaction: AsCl₃(g) → AsCl₂* + Cl*; crystal: Si; face: (001)-2×1; cover of the other sites: H)", "what_changes": "the site", "here": "at the two atoms of one dimer (bare Si and bare Si)"}], "method": {"slab": "The slab has 7 atomic layers, and was built at the bulk's r²SCAN+rVV10 lattice constants. Its lowest two layers are held, as is the underside's ending of H. The top's reconstruction and cover were chosen, and weren't tested against others. For this record DFT relaxed all but the 64 held atoms of the slab's 158 (Si₁₁₂H₄₆), in a periodic cell of 15.37 by 15.37 Å at 90° (2.36 nm²) that is 27.5 Å high.", "dft": "Plane-wave PAW DFT in our DFT code, with a cutoff of 510 eV (around which the plane waves fade out), the single k-point (0.25, 0.25), Gaussian smearing of 0.02 eV and a dipole correction. Each gas is one molecule in a box, at the same cutoff. Structures were converged on r²SCAN+rVV10's own forces, to 0.03 eV/Å unless a doubt says otherwise, by our optimiser, in which a learned potential only chooses the next point. Each energy is then a single point with a search for lower electronic states, magnetic ones included. The values in HSE06-D3(BJ), rev-vdW-DF2 and RPBE are such single points on r²SCAN+rVV10's structures, and not those methods' own minima or saddles. RPBE has no dispersion term, so can put a state that dispersion binds, as it does a large adsorbed molecule, far too high.", "search": "Paths were searched with the potential PET-MAD (PET-MAD-S 1.6, learned from r²SCAN without spin), with D3(BJ) added. From 2 choices of reacting atoms it relaxed 112 poses with the bonds half made, tried to climb from 18 of them to saddles, and drove the bonds from 10 other starts, and found 9 paths, repeats included. 2 of the lowest paths were then tried in DFT. The record gives one that runs downhill from the gas if there is one, and otherwise the lowest, preferring those without side reactions. A lower path, or another reaction altogether, may exist. Any barrier between the gas and the path's start wasn't searched for in DFT.", "clusters": "A value “on a cluster” is the slab's in HSE06-D3(BJ), plus the named method's less HSE06-D3(BJ)'s on H12AsCl3Si9, which is cut from each structure around the reacting atoms, with H on its 12 cut bonds. A gas is its own cluster. Those runs are our DFT code's, all-electron and scalar-relativistic, with the functionals in x2c-TZVPPall with added diffuse functions, and with no counterpoise correction. Whatever the cluster leaves out, such as most of a molecule's binding by dispersion, stays the hybrid's. As a test of the cut, the change from r²SCAN+rVV10 to HSE06-D3(BJ) in the reaction energy differs by 0.09 eV between cluster and slab, or 3% of that value.", "zero_point_terms": "They are harmonic, from the vibrations of 10 atoms at and around the reacting bonds, with all the others held. Each is for r²SCAN+rVV10's own states, and needn't suit a method whose value is between others.", "warnings": "The optimiser's points go through the program's interface for dynamics, which can warn of a trajectory's energy whenever the search jumps to an unrelated structure. A real change of electronic state at a given structure shows against its single point, and is then listed as a doubt."}, "known_errors": ["This sort of step missed our check against measurements. Against 3 measured activation energies of hydrides' and HCl's sticking on Si(001) and Ge(001), with zero-point terms added and the lowest of our mechanisms for each, r²SCAN+rVV10 was off by 0.33 eV on average (98% of their mean size), and too low in each. On the same structures the error was 0.26 eV (77%) in HSE06-D3(BJ), 0.21 eV (62%) in rev-vdW-DF2, 0.19 eV (57%) in RPBE. An apparent activation energy of sticking is only a rough measure of the saddle's energy from the gas.", "In 94 random steps of this kind, a second search with two to four times the tries found a path more than 0.1 eV lower, or one with no barrier, in 6, where barriers averaged 1.0 eV. Six slower ones hadn't ended, and neither search can find a mechanism that wasn't among its routes.", "On our structures, mostly of non-metals, VASP's single points repeated 133 of r²SCAN+rVV10's barriers to 0.008 eV on average (1% of their mean size), and 159 reaction energies to 0.012 eV (1%). A finer k-mesh moved such values by under 0.01 eV on average (under 1%), and by 0.17 eV at most.", "Energies are electronic ones, extrapolated to no smearing, with no zero-point, thermal or entropy terms and no spin–orbit coupling. They hold for this slab and coverage, and the slab's size wasn't varied for this case."], "reacting_bonds": {"site_and_mechanism": "AsCl₂ goes to a surface Si atom and Cl to the other", "bonds_to_form": ["As159–Si12", "Cl160–Si11"], "bonds_to_break": ["As159–Cl160"]}, "outcome": "No barrier was found along this path. DFT followed it downhill to the reacted state. It starts 0.52 eV below the reactants apart, with the gas's nearest atom 3.0 Å from one of the surface's. That took a rough scan of the bonds' lengths out of a shallow minimum, which rose by no more than 0.02 eV.", "values": [{"quantity": "barrier from the path's start to its end", "definition": "No saddle was found, in r²SCAN+rVV10. The other methods didn't test that.", "eV": {"r²SCAN+rVV10": 0.0}}, {"quantity": "adsorption energy", "definition": "The energy of the path's start less that of the reactants apart. It's negative where the gas binds, before it reacts. Only places near the reacting sites were searched.", "eV": {"r²SCAN+rVV10": -0.52, "HSE06-D3(BJ)": -0.66, "rev-vdW-DF2": -0.51, "RPBE": 0.09, "ωB97M-V on a cluster": -0.49}, "agreement": "The slab's 3 methods with dispersion agree on the sign, and span 0.15 eV, or 29% of r²SCAN+rVV10's value. RPBE, without dispersion, has the opposite sign to r²SCAN+rVV10.", "zero_point_term_to_add_eV": {"r²SCAN+rVV10": 0.01}}, {"quantity": "reaction energy", "definition": "The energy of the path's end less that of the reactants apart. It's negative where the step releases energy. The product is the minimum in which this path ends, and may not be the lowest.", "eV": {"r²SCAN+rVV10": -3.09, "HSE06-D3(BJ)": -3.3, "rev-vdW-DF2": -2.84, "RPBE": -2.06, "ωB97M-V on a cluster": -3.25}, "agreement": "The slab's 3 methods with dispersion agree on the sign, and span 0.46 eV, or 15% of r²SCAN+rVV10's value. RPBE, without dispersion, has the same sign as r²SCAN+rVV10.", "zero_point_term_to_add_eV": {"r²SCAN+rVV10": 0.04}}, {"quantity": "reaction energy to the lowest product found", "definition": "The same equation's energy, to the lowest product of a separate search over sites and conformers, which a learned potential proposed and DFT relaxed. No path to that product was calculated. This case's series take this value. Its route or site, before it relaxed: AsCl₂ goes to a surface Si atom and Cl to the other. In it Si11 is bonded to Cl160, Si23, Si27 and Si12; Si12 is bonded to Si28, Si24, Si11 and As159; As159 is bonded to Cl162, Cl161 and Si12; Cl160 is bonded to Si11. It's the lower of the two in r²SCAN+rVV10, but in RPBE the product of the plain reaction energy lies lower.", "eV": {"r²SCAN+rVV10": -3.25, "HSE06-D3(BJ)": -3.48, "rev-vdW-DF2": -2.99, "RPBE": -2.03}, "agreement": "The slab's 3 methods with dispersion agree on the sign, and span 0.49 eV, or 15% of r²SCAN+rVV10's value. RPBE, without dispersion, has the same sign as r²SCAN+rVV10."}], "notes": ["HSE06-D3(BJ)'s values, and those on a cluster that build on them, are less sure, since the program warned of the surface before the step and the path's start (dispersion reference change)."], "states": {"about": "All of these are r²SCAN+rVV10's, unless a key names another method. An atom's number is its place in the cell, and a bonded neighbour is any atom within about 1.3 times the sum of the covalent radii, which at a saddle can be a mere contact. Energies count from the surface before the step, with any arriving gas far away. Bader's charges are left out where their basins were doubtful, and on a slab with covalent bonds between like atoms, where their signs can mislead. Löwdin's are on another scale, and are too positive by the electrons that their orbitals miss, as their mean shows. A slab's gap and edges are those of the whole thin slab at its k-points, surface states and underside included, so they aren't the material's own. Those points omit Γ, so they can overstate even the slab's gap, and serve only to compare states. Where a molecule has no bound empty level, its LUMO is a state of its box. The dipole is the whole cell's, and is positive where its positive end is on top.", "in_order": [{"state": "the surface before the step", "is": "a minimum", "bonded_neighbours_Å": {"Si11": "Si12 2.30, Si23 2.38, Si27 2.38", "Si12": "Si11 2.30, Si28 2.33, Si24 2.33"}, "loewdin_charges_e": {"Si11": -0.14, "Si12": 0.22, "mean of all atoms": 0.04}, "gap_eV": {"r²SCAN+rVV10": 1.17, "HSE06-D3(BJ)": 1.56}, "band_edges_from_the_vacuum_eV": {"r²SCAN+rVV10": {"highest_filled": -5.15, "lowest_empty": -3.97}, "HSE06-D3(BJ)": {"highest_filled": -5.33, "lowest_empty": -3.77}}, "dipole_e_Å": 0.14}, {"state": "the arriving gas", "is": "a molecule of AsCl₃", "lengths_Å": {"As159–Cl160": 2.18}, "bonded_neighbours_Å": {"As159": "Cl160 2.18, Cl161 2.18, Cl162 2.18", "Cl160": "As159 2.18"}, "loewdin_charges_e": {"As159": 0.83, "Cl160": -0.2, "mean of all atoms": 0.06}, "homo_lumo_gap_eV": {"r²SCAN+rVV10": 5.17, "HSE06-D3(BJ)": 5.93}}, {"state": "the path's start", "is": "a minimum", "energy_eV": -0.52, "lengths_Å": {"As159–Si12": 3.04, "Cl160–Si11": 3.76, "As159–Cl160": 2.2}, "bonded_neighbours_Å": {"Si11": "Si12 2.32, Si23 2.32, Si27 2.32", "Si12": "Si11 2.32, Si28 2.37, Si24 2.37", "As159": "Cl160 2.20, Cl162 2.20, Cl161 2.25", "Cl160": "As159 2.20"}, "loewdin_charges_e": {"Si11": 0.28, "Si12": -0.15, "As159": 0.78, "Cl160": -0.23, "mean of all atoms": 0.04}, "gap_eV": {"r²SCAN+rVV10": 1.05, "HSE06-D3(BJ)": 1.46}, "dipole_e_Å": -0.45}, {"state": "the path's end", "is": "a minimum", "energy_eV": -3.09, "lengths_Å": {"As159–Si12": 2.42, "Cl160–Si11": 2.08, "As159–Cl160": 4.72}, "bonded_neighbours_Å": {"Si11": "Cl160 2.08, Si23 2.36, Si27 2.36, Si12 2.43", "Si12": "Si24 2.35, Si28 2.36, Si11 2.43, As159 2.42", "As159": "Cl161 2.19, Cl162 2.21, Si12 2.42", "Cl160": "Si11 2.08"}, "loewdin_charges_e": {"Si11": 0.39, "Si12": 0.06, "As159": 0.52, "Cl160": -0.23, "mean of all atoms": 0.04}, "gap_eV": {"r²SCAN+rVV10": 1.94, "HSE06-D3(BJ)": 2.4}, "dipole_e_Å": -0.19}]}, "structures": {"about": "Positions in Å of the reacting groups and the atoms that hold them, with the vacuum along +z. The slab is periodic in its plane, so two bonded atoms may be printed a cell apart. The minima and saddles are r²SCAN+rVV10's.", "the path's start": "Si11 8.72 7.69 14.54; Si12 10.95 7.69 15.14; Si23 7.78 5.71 13.77; Si24 11.43 5.79 13.80; Si27 7.78 9.67 13.77; Si28 11.43 9.58 13.80; As159 10.66 7.69 18.16; Cl160 9.26 9.36 17.86; Cl161 10.55 7.69 20.41; Cl162 9.27 6.01 17.85", "the path's end": "Si11 8.40 7.69 14.97; Si12 10.83 7.70 14.96; Si23 7.80 5.76 13.76; Si24 11.44 5.75 13.78; Si27 7.79 9.62 13.76; Si28 11.41 9.62 13.72; As159 12.25 8.16 16.86; Cl160 7.55 7.66 16.87; Cl161 10.75 8.53 18.42; Cl162 12.90 6.11 17.36"}, "run_times": ["relaxations with the learned potential PET-MAD and D3(BJ) (158 atoms): 36 s on 8 vCPUs (Intel Xeon).", "search for the step's paths with the learned potential PET-MAD and D3(BJ) (162 atoms): 3,034 s on 16 vCPUs (AMD EPYC).", "r²SCAN+rVV10 relaxation in our DFT code, with the learned potential PET-MAD choosing the steps, 7 runs (158 to 162 atoms): 67 to 217 s each on 16 vCPUs (AMD EPYC, Intel Xeon).", "r²SCAN+rVV10 single point in our DFT code, with a search for lower electronic states, 9 runs (158 to 162 atoms): 112 to 345 s each on 16 vCPUs (AMD EPYC, Intel Xeon).", "r²SCAN+rVV10 relaxation of a molecule in our DFT code, with the learned potential PET-MAD choosing the steps (4 atoms): 27 s on 8 vCPUs (AMD EPYC).", "r²SCAN+rVV10 single point of a molecule in our DFT code, with a search for lower electronic states (4 atoms): 27 s on 8 vCPUs (AMD EPYC).", "r²SCAN+rVV10 search for saddles and their ends in our DFT code, with the learned potential PET-MAD choosing the steps (162 atoms): 1,180 s on 16 vCPUs (Intel Xeon).", "search for the lowest product with the learned potential PET-MAD and D3(BJ) (162 atoms): 271 s on 16 vCPUs (Intel Xeon).", "rev-vdW-DF2 single point in our DFT code, with a search for lower electronic states, 2 runs (158 to 162 atoms): 67 to 85 s each on 16 vCPUs (AMD EPYC).", "RPBE single point in our DFT code, with a search for lower electronic states, 2 runs (158 to 162 atoms): 57 to 122 s each on 16 vCPUs (AMD EPYC, AMD EPYC 9755).", "HSE06-D3(BJ) single point in our DFT code, with a search for lower electronic states (162 atoms): 23 s on one H100.", "ωB97M-V single point in our DFT code, with a search for lower electronic states (162 atoms): 72 s on one H100.", "rev-vdW-DF2 single point of a molecule in our DFT code, with a search for lower electronic states (4 atoms): 19 s on 8 vCPUs (AMD EPYC).", "RPBE single point of a molecule in our DFT code, with a search for lower electronic states (4 atoms): 6 s on 8 vCPUs (AMD EPYC).", "HSE06-D3(BJ) single point of a molecule in our DFT code, with a search for lower electronic states (4 atoms): 12 s on 8 vCPUs (AMD EPYC).", "HSE06-D3(BJ) single point in our DFT code, with a search for lower electronic states (158 atoms): 22 s on one H200.", "rev-vdW-DF2 single points on 2 structures in our DFT code, with a search for lower electronic states (162 atoms): 315 s on 16 vCPUs (AMD EPYC).", "RPBE single points on 2 structures in our DFT code, with a search for lower electronic states (162 atoms): 166 s on 16 vCPUs (Intel Xeon).", "HSE06-D3(BJ) single points on 2 structures in our DFT code, with a search for lower electronic states (162 atoms): 3,122 s on 16 vCPUs (AMD EPYC 9755).", "r²SCAN+rVV10 force constants by finite differences in our DFT code, 3 runs (158 to 162 atoms): 352 to 2,681 s each on 16 vCPUs (AMD EPYC, Intel Xeon).", "r²SCAN+rVV10 force constants by finite differences in our DFT code (4 atoms): 64 s on 8 vCPUs (AMD EPYC).", "single points of a molecule or a capped cluster in HSE06-D3(BJ), ωB97M-V, r²SCAN+rVV10, in a triple-zeta basis, in our DFT code, 4 runs (4 to 25 atoms): 5 to 147 s each on 8 vCPUs (AMD EPYC, Intel Xeon)."]}